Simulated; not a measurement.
{"material": "amorphous La₀.₈Y₀.₂O₁.₂₉N₀.₁₄ on GaN", "family": "amorphous insulators on GaN and silicon carbide", "design": {"channel": "GaN", "host": "La", "guest": "Y", "share": 0.2, "nitrogen": 0.1}, "what": "one periodic stack of amorphous La₀.₈Y₀.₂O₁.₂₉N₀.₁₄ and GaN(0001), with two interfaces", "formula": "Ga120La32Y8H18N126O60", "method": "Quenched from the melt with the learned potential PET-MAD, and partly relaxed in r²SCAN with the channel's inner planes held. The barriers use this stack's line-up, HSE06 edges for the channel, and dielectric-dependent PBE0 edges for the vibrating glass. The channel is two mirrored halves, whose backs are capped with hydrogen and face each other across a gap.", "check_against_measurements": {"summary": "Barriers for holes were compared with 18 photoemission values from three groups, mostly of simple oxides on GaN. A change of insulator within one group's values was 0.63 eV off, against 1.03 eV for predicting no change, but among the metal oxides alone it was hardly better than predicting no change. Barriers for electrons failed the same check (1.6 eV off, no better than no change), and oxynitrides, the interface's own dipole and the other properties are unchecked.", "properties": {"barrier for holes": {"bar": "missed, with an error in a change of 0.63 eV, where 0.5 was allowed and predicting no change gives 1.03", "least_change_taken_as_resolved": "0.65 eV"}}, "failed": {"barrier for electrons": "an error in a change of 1.63 eV, against a bar of 0.50 and 1.60 for predicting no change"}}, "known_limit": "Against 12 measured cases on GaN and SiC, ten of this method's conduction edges were within about 0.8 eV, as often high as low. MgO's was about 3 eV too low, and that of an oxide of Al and Ti 1.5 eV too high. So a change in the barrier for electrons between insulators was no better than predicting none.", "caveats": ["By our own rule, a cell is partly crystallised if its cations' strongest Bragg peak is over half a perfect crystal's. Glassy ones have 0.15 to 0.4 of it, and some lie between.", "The hybrid's gaps of these glasses can miss those of real films by about 2 eV either way. Silica's is 9.9 eV against a measured 8.9 (Afanas'ev and Stesmans, 2000), and MgO's barriers on GaN are 2.3 eV for holes and 0.1 for electrons, against a measured 1.2 and 2.8 (Supardan and colleagues, 2019)."], "against_photoemission": "This very pair wasn't compared. In the check's La₂O₃ on GaN, the barrier for holes is 0.97 eV below one group's measured value. Nitrogen moves the valence edge, and this design may miss by another amount.", "quench_ps": 13.8, "partly_crystallised": false, "strongest_bragg_peak_of_the_cations": 0.292, "barriers_ev": {"electrons": 1.156, "holes": -0.476}, "r2scan_gap_at_one_k_point_ev": 0.074, "largest_force_left_ev_angstrom": 0.32, "structure_from_learned_potential": {"lattice_angstrom": [[9.567, 5.524, 0.0], [-9.567, 5.524, 0.0], [0.0, 0.0, 49.552]], "sites_fractional": [["Ga", 0.0022, 0.496, 0.5588], ["Ga", 0.1595, 0.8221, 0.5672], ["Ga", 0.9972, 0.9958, 0.5663], ["Ga", 0.1726, 0.3276, 0.564], ["Ga", 0.3355, 0.6712, 0.5656], ["Ga", 0.328, 0.159, 0.5678], ["Ga", 0.4996, 0.4962, 0.5674], ["Ga", 0.6684, 0.834, 0.566], ["Ga", 0.4982, 0.9987, 0.5583], ["Ga", 0.6629, 0.3301, 0.57], ["Ga", 0.8346, 0.6647, 0.557], ["Ga", 0.8309, 0.1616, 0.5681], ["N", 0.1665, 0.6634, 0.5519], ["N", 0.3266, 0.9905, 0.5534], ["N", 0.1652, 0.1572, 0.5521], ["N", 0.3369, 0.5032, 0.5534], ["N", 0.5028, 0.8338, 0.5521], ["N", 0.498, 0.3281, 0.5546], ["N", 0.6656, 0.6632, 0.553], ["N", 0.833, 0.9997, 0.5531], ["N", 0.6673, 0.1681, 0.5542], ["N", 0.8317, 0.4939, 0.5538], ["N", 0.0006, 0.8319, 0.5519], ["N", 0.0001, 0.3276, 0.5537], ["Ga", 0.1687, 0.6684, 0.5125], ["Ga", 0.3307, 0.9997, 0.5132], ["Ga", 0.1668, 0.1649, 0.5133], ["Ga", 0.3342, 0.5005, 0.5138], ["Ga", 0.5005, 0.832, 0.5125], ["Ga", 0.4991, 0.3323, 0.5148], ["Ga", 0.6637, 0.6661, 0.5128], ["Ga", 0.8338, 0.0002, 0.5139], ["Ga", 0.6691, 0.169, 0.5135], ["Ga", 0.8315, 0.497, 0.5122], ["Ga", 0.0026, 0.8363, 0.5125], ["Ga", 0.0002, 0.3302, 0.5131], ["N", 0.0, 0.5, 0.5009], ["N", 0.1667, 0.8333, 0.5009], ["N", 0.0, 0.0, 0.5009], ["N", 0.1667, 0.3333, 0.5009], ["N", 0.3333, 0.6667, 0.5009], ["N", 0.3333, 0.1667, 0.5009], ["N", 0.5, 0.5, 0.5009], ["N", 0.6667, 0.8333, 0.5009], ["N", 0.5, 0.0, 0.5009], ["N", 0.6667, 0.3333, 0.5009], ["N", 0.8333, 0.6667, 0.5009], ["N", 0.8333, 0.1667, 0.5009], ["Ga", 0.0, 0.5, 0.4614], ["Ga", 0.1667, 0.8333, 0.4614], ["Ga", 0.0, 0.0, 0.4614], ["Ga", 0.1667, 0.3333, 0.4614], ["Ga", 0.3333, 0.6667, 0.4614], ["Ga", 0.3333, 0.1667, 0.4614], ["Ga", 0.5, 0.5, 0.4614], ["Ga", 0.6667, 0.8333, 0.4614], ["Ga", 0.5, 0.0, 0.4614], ["Ga", 0.6667, 0.3333, 0.4614], ["Ga", 0.8333, 0.6667, 0.4614], ["Ga", 0.8333, 0.1667, 0.4614], ["N", 0.1667, 0.6667, 0.4485], ["N", 0.3333, 1.0, 0.4485], ["N", 0.1667, 0.1667, 0.4485], ["N", 0.3333, 0.5, 0.4485], ["N", 0.5, 0.8333, 0.4485], ["N", 0.5, 0.3333, 0.4485], ["N", 0.6667, 0.6667, 0.4485], ["N", 0.8333, 1.0, 0.4485], ["N", 0.6667, 0.1667, 0.4485], ["N", 0.8333, 0.5, 0.4485], ["N", 0.0, 0.8333, 0.4485], ["N", 1.0, 0.3333, 0.4485], ["Ga", 0.1667, 0.6667, 0.409], ["Ga", 0.3333, 1.0, 0.409], ["Ga", 0.1667, 0.1667, 0.409], ["Ga", 0.3333, 0.5, 0.409], ["Ga", 0.5, 0.8333, 0.409], ["Ga", 0.5, 0.3333, 0.409], ["Ga", 0.6667, 0.6667, 0.409], ["Ga", 0.8333, 1.0, 0.409], ["Ga", 0.6667, 0.1667, 0.409], ["Ga", 0.8333, 0.5, 0.409], ["Ga", 0.0, 0.8333, 0.409], ["Ga", 1.0, 0.3333, 0.409], ["N", 0.0, 0.5, 0.3961], ["N", 0.1667, 0.8333, 0.3961], ["N", 0.0, 0.0, 0.3961], ["N", 0.1667, 0.3333, 0.3961], ["N", 0.3333, 0.6667, 0.3961], ["N", 0.3333, 0.1667, 0.3961], ["N", 0.5, 0.5, 0.3961], ["N", 0.6667, 0.8333, 0.3961], ["N", 0.5, 0.0, 0.3961], ["N", 0.6667, 0.3333, 0.3961], ["N", 0.8333, 0.6667, 0.3961], ["N", 0.8333, 0.1667, 0.3961], ["Ga", 0.0, 0.5, 0.3566], ["Ga", 0.1667, 0.8333, 0.3566], ["Ga", 0.0, 0.0, 0.3566], ["Ga", 0.1667, 0.3333, 0.3566], ["Ga", 0.3333, 0.6667, 0.3566], ["Ga", 0.3333, 0.1667, 0.3566], ["Ga", 0.5, 0.5, 0.3566], ["Ga", 0.6667, 0.8333, 0.3566], ["Ga", 0.5, 0.0, 0.3566], ["Ga", 0.6667, 0.3333, 0.3566], ["Ga", 0.8333, 0.6667, 0.3566], ["Ga", 0.8333, 0.1667, 0.3566], ["N", 0.1667, 0.6667, 0.3437], ["N", 0.3333, 1.0, 0.3437], ["N", 0.1667, 0.1667, 0.3437], ["N", 0.3333, 0.5, 0.3437], ["N", 0.5, 0.8333, 0.3437], ["N", 0.5, 0.3333, 0.3437], ["N", 0.6667, 0.6667, 0.3437], ["N", 0.8333, 1.0, 0.3437], ["N", 0.6667, 0.1667, 0.3437], ["N", 0.8333, 0.5, 0.3437], ["N", 0.0, 0.8333, 0.3437], ["N", 1.0, 0.3333, 0.3437], ["H", 0.3333, 1.0, 0.3231], ["H", 0.1667, 0.1667, 0.3231], ["H", 0.3333, 0.5, 0.3231], ["H", 0.5, 0.8333, 0.3231], ["H", 0.6667, 0.6667, 0.3231], ["H", 0.6667, 0.1667, 0.3231], ["H", 0.8333, 0.5, 0.3231], ["H", 0.0, 0.8333, 0.3231], ["H", 1.0, 0.3333, 0.3231], ["Ga", 0.0052, 0.5128, 0.9997], ["Ga", 0.1684, 0.8333, 0.0086], ["Ga", 0.9983, 0.9906, 0.9958], ["Ga", 0.1554, 0.3284, 0.9981], ["Ga", 0.3414, 0.683, 0.9971], ["Ga", 0.3362, 0.1719, 0.9961], ["Ga", 0.5062, 0.4998, 0.9991], ["Ga", 0.6699, 0.8364, 0.0023], ["Ga", 0.5008, 0.0029, 0.0082], ["Ga", 0.6711, 0.3365, 0.9982], ["Ga", 0.837, 0.6668, 0.0106], ["Ga", 0.8269, 0.159, 0.9981], ["N", 0.1738, 0.6694, 0.0142], ["N", 0.3332, 0.0045, 0.0127], ["N", 0.1642, 0.163, 0.0098], ["N", 0.3343, 0.5037, 0.0092], ["N", 0.5038, 0.8372, 0.0146], ["N", 0.5028, 0.333, 0.0121], ["N", 0.6688, 0.6675, 0.0139], ["N", 0.84, 0.0016, 0.0123], ["N", 0.6678, 0.1701, 0.0131], ["N", 0.8348, 0.4989, 0.0142], ["N", 0.0037, 0.8353, 0.0153], ["N", 0.9921, 0.3349, 0.0113], ["Ga", 0.1676, 0.6643, 0.0537], ["Ga", 0.3339, 0.0032, 0.0542], ["Ga", 0.1663, 0.1663, 0.0508], ["Ga", 0.3329, 0.4999, 0.0509], ["Ga", 0.4996, 0.8315, 0.054], ["Ga", 0.5004, 0.3331, 0.0517], ["Ga", 0.6638, 0.666, 0.054], ["Ga", 0.8355, 0.0015, 0.0521], ["Ga", 0.6699, 0.1696, 0.0532], ["Ga", 0.8333, 0.4965, 0.0539], ["Ga", 0.0009, 0.8365, 0.0551], ["Ga", 0.9991, 0.3329, 0.0516], ["N", 0.0, 0.5, 0.0653], ["N", 0.1667, 0.8333, 0.0653], ["N", 0.0, 0.0, 0.0653], ["N", 0.1667, 0.3333, 0.0653], ["N", 0.3333, 0.6667, 0.0653], ["N", 0.3333, 0.1667, 0.0653], ["N", 0.5, 0.5, 0.0653], ["N", 0.6667, 0.8333, 0.0653], ["N", 0.5, 0.0, 0.0653], ["N", 0.6667, 0.3333, 0.0653], ["N", 0.8333, 0.6667, 0.0653], ["N", 0.8333, 0.1667, 0.0653], ["Ga", 0.0, 0.5, 0.1048], ["Ga", 0.1667, 0.8333, 0.1048], ["Ga", 0.0, 0.0, 0.1048], ["Ga", 0.1667, 0.3333, 0.1048], ["Ga", 0.3333, 0.6667, 0.1048], ["Ga", 0.3333, 0.1667, 0.1048], ["Ga", 0.5, 0.5, 0.1048], ["Ga", 0.6667, 0.8333, 0.1048], ["Ga", 0.5, 0.0, 0.1048], ["Ga", 0.6667, 0.3333, 0.1048], ["Ga", 0.8333, 0.6667, 0.1048], ["Ga", 0.8333, 0.1667, 0.1048], ["N", 0.1667, 0.6667, 0.1177], ["N", 0.3333, 1.0, 0.1177], ["N", 0.1667, 0.1667, 0.1177], ["N", 0.3333, 0.5, 0.1177], ["N", 0.5, 0.8333, 0.1177], ["N", 0.5, 0.3333, 0.1177], ["N", 0.6667, 0.6667, 0.1177], ["N", 0.8333, 1.0, 0.1177], ["N", 0.6667, 0.1667, 0.1177], ["N", 0.8333, 0.5, 0.1177], ["N", 0.0, 0.8333, 0.1177], ["N", 1.0, 0.3333, 0.1177], ["Ga", 0.1667, 0.6667, 0.1572], ["Ga", 0.3333, 1.0, 0.1572], ["Ga", 0.1667, 0.1667, 0.1572], ["Ga", 0.3333, 0.5, 0.1572], ["Ga", 0.5, 0.8333, 0.1572], ["Ga", 0.5, 0.3333, 0.1572], ["Ga", 0.6667, 0.6667, 0.1572], ["Ga", 0.8333, 1.0, 0.1572], ["Ga", 0.6667, 0.1667, 0.1572], ["Ga", 0.8333, 0.5, 0.1572], ["Ga", 0.0, 0.8333, 0.1572], ["Ga", 1.0, 0.3333, 0.1572], ["N", 0.0, 0.5, 0.1702], ["N", 0.1667, 0.8333, 0.1702], ["N", 0.0, 0.0, 0.1702], ["N", 0.1667, 0.3333, 0.1702], ["N", 0.3333, 0.6667, 0.1702], ["N", 0.3333, 0.1667, 0.1702], ["N", 0.5, 0.5, 0.1702], ["N", 0.6667, 0.8333, 0.1702], ["N", 0.5, 0.0, 0.1702], ["N", 0.6667, 0.3333, 0.1702], ["N", 0.8333, 0.6667, 0.1702], ["N", 0.8333, 0.1667, 0.1702], ["Ga", 0.0, 0.5, 0.2097], ["Ga", 0.1667, 0.8333, 0.2097], ["Ga", 0.0, 0.0, 0.2097], ["Ga", 0.1667, 0.3333, 0.2097], ["Ga", 0.3333, 0.6667, 0.2097], ["Ga", 0.3333, 0.1667, 0.2097], ["Ga", 0.5, 0.5, 0.2097], ["Ga", 0.6667, 0.8333, 0.2097], ["Ga", 0.5, 0.0, 0.2097], ["Ga", 0.6667, 0.3333, 0.2097], ["Ga", 0.8333, 0.6667, 0.2097], ["Ga", 0.8333, 0.1667, 0.2097], ["N", 0.1667, 0.6667, 0.2226], ["N", 0.3333, 1.0, 0.2226], ["N", 0.1667, 0.1667, 0.2226], ["N", 0.3333, 0.5, 0.2226], ["N", 0.5, 0.8333, 0.2226], ["N", 0.5, 0.3333, 0.2226], ["N", 0.6667, 0.6667, 0.2226], ["N", 0.8333, 1.0, 0.2226], ["N", 0.6667, 0.1667, 0.2226], ["N", 0.8333, 0.5, 0.2226], ["N", 0.0, 0.8333, 0.2226], ["N", 1.0, 0.3333, 0.2226], ["H", 0.3333, 1.0, 0.2432], ["H", 0.1667, 0.1667, 0.2432], ["H", 0.3333, 0.5, 0.2432], ["H", 0.5, 0.8333, 0.2432], ["H", 0.6667, 0.6667, 0.2432], ["H", 0.6667, 0.1667, 0.2432], ["H", 0.8333, 0.5, 0.2432], ["H", 0.0, 0.8333, 0.2432], ["H", 1.0, 0.3333, 0.2432], ["O", 0.7835, 0.1293, 0.9614], ["O", 0.8583, 0.2373, 0.7711], ["O", 0.3392, 0.7008, 0.6018], ["N", 0.7199, 0.7726, 0.7721], ["O", 0.3269, 0.76, 0.7218], ["O", 0.1078, 0.7742, 0.602], ["O", 0.1733, 0.5495, 0.9145], ["O", 0.5378, 0.5734, 0.7178], ["Y", 0.6847, 0.2111, 0.7447], ["Y", 0.1559, 0.5414, 0.8696], ["O", 0.9226, 0.1842, 0.6643], ["La", 0.3261, 0.4873, 0.8128], ["Y", 0.5132, 0.5964, 0.6758], ["N", 0.9969, 0.6328, 0.8646], ["O", 0.2034, 0.3095, 0.5992], ["La", 0.5504, 0.4323, 0.7538], ["La", 0.7677, 0.7178, 0.9469], ["O", 0.9597, 0.7751, 0.6512], ["La", 0.1947, 0.748, 0.9349], ["O", 0.403, 0.9286, 0.9124], ["O", 0.144, 0.0409, 0.8784], ["La", 0.5336, 0.324, 0.933], ["O", 0.5108, 0.5035, 0.6046], ["O", 0.7314, 0.5728, 0.9087], ["La", 0.4181, 0.9515, 0.6932], ["La", 0.7696, 0.7115, 0.6249], ["O", 0.1125, 0.0938, 0.6545], ["La", 0.9285, 0.9594, 0.6834], ["O", 0.4563, 0.1071, 0.7261], ["La", 0.1406, 0.7774, 0.8181], ["La", 0.0966, 0.2507, 0.7541], ["O", 0.109, 0.3184, 0.7995], ["La", 0.7718, 0.6596, 0.8094], ["O", 0.5453, 0.4689, 0.8015], ["O", 0.8353, 0.1666, 0.6049], ["La", 0.9181, 0.3523, 0.9426], ["O", 0.9669, 0.9011, 0.9629], ["La", 0.5662, 0.6287, 0.8845], ["La", 0.818, 0.1632, 0.869], ["O", 0.6534, 0.5166, 0.657], ["La", 0.1141, 0.3867, 0.6813], ["O", 0.677, 0.3437, 0.6066], ["O", 0.3576, 0.5423, 0.86], ["La", 0.9507, 0.8203, 0.8744], ["O", 0.4112, 0.4343, 0.9103], ["La", 0.3255, 0.5092, 0.9457], ["La", 0.9416, 0.3921, 0.8102], ["La", 0.7955, 0.2781, 0.6425], ["O", 0.2785, 0.899, 0.6554], ["O", 0.7183, 0.6173, 0.8545], ["La", 0.5217, 0.7427, 0.7436], ["O", 0.9297, 0.5894, 0.7939], ["O", 0.0181, 0.5708, 0.9638], ["O", 0.9859, 0.0466, 0.7823], ["O", 0.6319, 0.9867, 0.7445], ["O", 0.7961, 0.3074, 0.9016], ["O", 0.5686, 0.2356, 0.7774], ["La", 0.9519, 0.8602, 0.7532], ["O", 0.3666, 0.173, 0.96], ["O", 0.2879, 0.2626, 0.8319], ["O", 0.3507, 0.4024, 0.6563], ["O", 0.4808, 0.2528, 0.8749], ["Y", 0.7776, 0.4608, 0.876], ["La", 0.8203, 0.5628, 0.6918], ["O", 0.3544, 0.0143, 0.822], ["La", 0.5876, 0.9328, 0.9391], ["O", 0.963, 0.4872, 0.6719], ["O", 0.1693, 0.5829, 0.823], ["O", 0.9873, 0.9778, 0.6031], ["Y", 0.0563, 0.1209, 0.8239], ["La", 0.1576, 0.6277, 0.75], ["Y", 0.3157, 0.5101, 0.6217], ["O", 0.6926, 0.8379, 0.9085], ["O", 0.329, 0.6031, 0.77], ["La", 0.1413, 0.6659, 0.642], ["O", 0.0934, 0.424, 0.6329], ["La", 0.3317, 0.9974, 0.8749], ["O", 0.7513, 0.3072, 0.8419], ["Y", 0.1518, 0.9582, 0.6295], ["O", 0.6613, 0.8221, 0.6022], ["O", 0.721, 0.411, 0.7274], ["Y", 0.0252, 0.1783, 0.6247], ["La", 0.7534, 0.9988, 0.7868], ["O", 0.6522, 0.8121, 0.9658], ["O", 0.9024, 0.7713, 0.7109], ["O", 0.319, 0.2639, 0.7581], ["La", 0.4738, 0.3118, 0.6332], ["O", 0.692, 0.8025, 0.6585], ["N", 0.1326, 0.757, 0.8706], ["La", 0.2523, 0.2852, 0.8782], ["O", 0.1576, 0.837, 0.7671], ["O", 0.8296, 0.0486, 0.831], ["La", 0.3401, 0.0675, 0.7658], ["O", 0.7103, 0.3535, 0.9618], ["O", 0.5928, 0.092, 0.6577], ["La", 0.506, 0.2616, 0.8261], ["O", 0.0918, 0.4234, 0.7252], ["O", 0.1233, 0.335, 0.9612], ["O", 0.3293, 0.1268, 0.604], ["N", 0.3733, 0.676, 0.6576], ["O", 0.9851, 0.8687, 0.8291], ["N", 0.0458, 0.3012, 0.8604], ["La", 0.5377, 0.8725, 0.6343], ["O", 0.0129, 0.0574, 0.7246], ["O", 0.5393, 0.5101, 0.9618], ["N", 0.3596, 0.736, 0.9598]]}, "structure_after_r2scan": {"lattice_angstrom": [[9.567, 5.524, 0.0], [-9.567, 5.524, 0.0], [0.0, 0.0, 49.552]], "sites_fractional": [["Ga", 0.9989, 0.4959, 0.56], ["Ga", 0.1579, 0.8235, 0.5673], ["Ga", 0.9957, 0.9926, 0.5663], ["Ga", 0.1721, 0.3279, 0.5644], ["Ga", 0.3339, 0.6725, 0.5663], ["Ga", 0.3276, 0.16, 0.5682], ["Ga", 0.5025, 0.501, 0.5677], ["Ga", 0.668, 0.8317, 0.5667], ["Ga", 0.4978, 0.9997, 0.559], ["Ga", 0.664, 0.3336, 0.5701], ["Ga", 0.8355, 0.6645, 0.5691], ["Ga", 0.83, 0.162, 0.5679], ["N", 0.1655, 0.6636, 0.5524], ["N", 0.3276, 0.993, 0.5535], ["N", 0.1648, 0.1583, 0.5524], ["N", 0.3354, 0.5039, 0.5539], ["N", 0.5016, 0.8347, 0.5527], ["N", 0.4966, 0.3295, 0.5549], ["N", 0.6643, 0.6649, 0.553], ["N", 0.8317, 0.9996, 0.5533], ["N", 0.6661, 0.1682, 0.5543], ["N", 0.83, 0.4926, 0.5534], ["N", 0.9994, 0.8303, 0.5525], ["N", 0.0002, 0.3278, 0.5537], ["Ga", 0.1678, 0.6681, 0.5131], ["Ga", 0.3299, 0.9994, 0.5136], ["Ga", 0.1662, 0.1643, 0.5138], ["Ga", 0.3349, 0.501, 0.5144], ["Ga", 0.501, 0.8317, 0.5131], ["Ga", 0.4994, 0.3331, 0.5152], ["Ga", 0.6665, 0.6662, 0.5144], ["Ga", 0.8334, 0.9995, 0.5143], ["Ga", 0.6692, 0.1699, 0.5139], ["Ga", 0.8309, 0.4999, 0.5139], ["Ga", 0.9992, 0.8328, 0.5141], ["Ga", 0.0001, 0.3311, 0.5136], ["N", 0.0, 0.5, 0.5009], ["N", 0.1667, 0.8333, 0.5009], ["N", 0.0, 0.0, 0.5009], ["N", 0.1667, 0.3333, 0.5009], ["N", 0.3333, 0.6667, 0.5009], ["N", 0.3333, 0.1667, 0.5009], ["N", 0.5, 0.5, 0.5009], ["N", 0.6667, 0.8333, 0.5009], ["N", 0.5, 0.0, 0.5009], ["N", 0.6667, 0.3333, 0.5009], ["N", 0.8333, 0.6667, 0.5009], ["N", 0.8333, 0.1667, 0.5009], ["Ga", 0.0, 0.5, 0.4614], ["Ga", 0.1667, 0.8333, 0.4614], ["Ga", 0.0, 0.0, 0.4614], ["Ga", 0.1667, 0.3333, 0.4614], ["Ga", 0.3333, 0.6667, 0.4614], ["Ga", 0.3333, 0.1667, 0.4614], ["Ga", 0.5, 0.5, 0.4614], ["Ga", 0.6667, 0.8333, 0.4614], ["Ga", 0.5, 0.0, 0.4614], ["Ga", 0.6667, 0.3333, 0.4614], ["Ga", 0.8333, 0.6667, 0.4614], ["Ga", 0.8333, 0.1667, 0.4614], ["N", 0.1667, 0.6667, 0.4485], ["N", 0.3333, 1.0, 0.4485], ["N", 0.1667, 0.1667, 0.4485], ["N", 0.3333, 0.5, 0.4485], ["N", 0.5, 0.8333, 0.4485], ["N", 0.5, 0.3333, 0.4485], ["N", 0.6667, 0.6667, 0.4485], ["N", 0.8333, 1.0, 0.4485], ["N", 0.6667, 0.1667, 0.4485], ["N", 0.8333, 0.5, 0.4485], ["N", 0.0, 0.8333, 0.4485], ["N", 1.0, 0.3333, 0.4485], ["Ga", 0.1667, 0.6667, 0.409], ["Ga", 0.3333, 1.0, 0.409], ["Ga", 0.1667, 0.1667, 0.409], ["Ga", 0.3333, 0.5, 0.409], ["Ga", 0.5, 0.8333, 0.409], ["Ga", 0.5, 0.3333, 0.409], ["Ga", 0.6667, 0.6667, 0.409], ["Ga", 0.8333, 1.0, 0.409], ["Ga", 0.6667, 0.1667, 0.409], ["Ga", 0.8333, 0.5, 0.409], ["Ga", 0.0, 0.8333, 0.409], ["Ga", 1.0, 0.3333, 0.409], ["N", 0.0, 0.5, 0.3961], ["N", 0.1667, 0.8333, 0.3961], ["N", 0.0, 0.0, 0.3961], ["N", 0.1667, 0.3333, 0.3961], ["N", 0.3333, 0.6667, 0.3961], ["N", 0.3333, 0.1667, 0.3961], ["N", 0.5, 0.5, 0.3961], ["N", 0.6667, 0.8333, 0.3961], ["N", 0.5, 0.0, 0.3961], ["N", 0.6667, 0.3333, 0.3961], ["N", 0.8333, 0.6667, 0.3961], ["N", 0.8333, 0.1667, 0.3961], ["Ga", 0.0, 0.5, 0.3566], ["Ga", 0.1667, 0.8333, 0.3566], ["Ga", 0.0, 0.0, 0.3566], ["Ga", 0.1667, 0.3333, 0.3566], ["Ga", 0.3333, 0.6667, 0.3566], ["Ga", 0.3333, 0.1667, 0.3566], ["Ga", 0.5, 0.5, 0.3566], ["Ga", 0.6667, 0.8333, 0.3566], ["Ga", 0.5, 0.0, 0.3566], ["Ga", 0.6667, 0.3333, 0.3566], ["Ga", 0.8333, 0.6667, 0.3566], ["Ga", 0.8333, 0.1667, 0.3566], ["N", 0.1667, 0.6667, 0.3437], ["N", 0.3333, 1.0, 0.3437], ["N", 0.1667, 0.1667, 0.3437], ["N", 0.3333, 0.5, 0.3437], ["N", 0.5, 0.8333, 0.3437], ["N", 0.5, 0.3333, 0.3437], ["N", 0.6667, 0.6667, 0.3437], ["N", 0.8333, 1.0, 0.3437], ["N", 0.6667, 0.1667, 0.3437], ["N", 0.8333, 0.5, 0.3437], ["N", 0.0, 0.8333, 0.3437], ["N", 1.0, 0.3333, 0.3437], ["H", 0.3333, 1.0, 0.3231], ["H", 0.1667, 0.1667, 0.3231], ["H", 0.3333, 0.5, 0.3231], ["H", 0.5, 0.8333, 0.3231], ["H", 0.6667, 0.6667, 0.3231], ["H", 0.6667, 0.1667, 0.3231], ["H", 0.8333, 0.5, 0.3231], ["H", 0.0, 0.8333, 0.3231], ["H", 1.0, 0.3333, 0.3231], ["Ga", 0.0038, 0.5139, 0.9995], ["Ga", 0.1744, 0.8371, 0.0082], ["Ga", 0.9962, 0.9875, 0.9994], ["Ga", 0.1558, 0.3321, 0.9982], ["Ga", 0.3422, 0.6877, 0.9979], ["Ga", 0.3387, 0.1744, 0.996], ["Ga", 0.509, 0.5048, 0.9993], ["Ga", 0.6676, 0.8373, 0.0017], ["Ga", 0.5019, 0.0037, 0.0027], ["Ga", 0.6738, 0.3437, 0.9975], ["Ga", 0.8534, 0.692, 0.0019], ["Ga", 0.8284, 0.164, 0.9976], ["N", 0.1725, 0.6697, 0.0145], ["N", 0.3381, 0.0089, 0.013], ["N", 0.1643, 0.1655, 0.0098], ["N", 0.3348, 0.5061, 0.0096], ["N", 0.5056, 0.841, 0.0149], ["N", 0.5038, 0.337, 0.0121], ["N", 0.6746, 0.6727, 0.0132], ["N", 0.8385, 0.0038, 0.0124], ["N", 0.6687, 0.1738, 0.0125], ["N", 0.8375, 0.5141, 0.0123], ["N", 0.0149, 0.8436, 0.0178], ["N", 0.9926, 0.3373, 0.0119], ["Ga", 0.167, 0.6646, 0.0535], ["Ga", 0.3358, 0.0037, 0.0533], ["Ga", 0.1666, 0.1663, 0.0508], ["Ga", 0.3335, 0.501, 0.0506], ["Ga", 0.5002, 0.8335, 0.0534], ["Ga", 0.5011, 0.3339, 0.0514], ["Ga", 0.6672, 0.6666, 0.0525], ["Ga", 0.8345, 0.0014, 0.0519], ["Ga", 0.6682, 0.1687, 0.052], ["Ga", 0.8332, 0.5012, 0.0517], ["Ga", 0.9998, 0.834, 0.0555], ["Ga", 0.9984, 0.3335, 0.0515], ["N", 0.0, 0.5, 0.0653], ["N", 0.1667, 0.8333, 0.0653], ["N", 0.0, 0.0, 0.0653], ["N", 0.1667, 0.3333, 0.0653], ["N", 0.3333, 0.6667, 0.0653], ["N", 0.3333, 0.1667, 0.0653], ["N", 0.5, 0.5, 0.0653], ["N", 0.6667, 0.8333, 0.0653], ["N", 0.5, 0.0, 0.0653], ["N", 0.6667, 0.3333, 0.0653], ["N", 0.8333, 0.6667, 0.0653], ["N", 0.8333, 0.1667, 0.0653], ["Ga", 0.0, 0.5, 0.1048], ["Ga", 0.1667, 0.8333, 0.1048], ["Ga", 0.0, 0.0, 0.1048], ["Ga", 0.1667, 0.3333, 0.1048], ["Ga", 0.3333, 0.6667, 0.1048], ["Ga", 0.3333, 0.1667, 0.1048], ["Ga", 0.5, 0.5, 0.1048], ["Ga", 0.6667, 0.8333, 0.1048], ["Ga", 0.5, 0.0, 0.1048], ["Ga", 0.6667, 0.3333, 0.1048], ["Ga", 0.8333, 0.6667, 0.1048], ["Ga", 0.8333, 0.1667, 0.1048], ["N", 0.1667, 0.6667, 0.1177], ["N", 0.3333, 1.0, 0.1177], ["N", 0.1667, 0.1667, 0.1177], ["N", 0.3333, 0.5, 0.1177], ["N", 0.5, 0.8333, 0.1177], ["N", 0.5, 0.3333, 0.1177], ["N", 0.6667, 0.6667, 0.1177], ["N", 0.8333, 1.0, 0.1177], ["N", 0.6667, 0.1667, 0.1177], ["N", 0.8333, 0.5, 0.1177], ["N", 0.0, 0.8333, 0.1177], ["N", 1.0, 0.3333, 0.1177], ["Ga", 0.1667, 0.6667, 0.1572], ["Ga", 0.3333, 1.0, 0.1572], ["Ga", 0.1667, 0.1667, 0.1572], ["Ga", 0.3333, 0.5, 0.1572], ["Ga", 0.5, 0.8333, 0.1572], ["Ga", 0.5, 0.3333, 0.1572], ["Ga", 0.6667, 0.6667, 0.1572], ["Ga", 0.8333, 1.0, 0.1572], ["Ga", 0.6667, 0.1667, 0.1572], ["Ga", 0.8333, 0.5, 0.1572], ["Ga", 0.0, 0.8333, 0.1572], ["Ga", 1.0, 0.3333, 0.1572], ["N", 0.0, 0.5, 0.1702], ["N", 0.1667, 0.8333, 0.1702], ["N", 0.0, 0.0, 0.1702], ["N", 0.1667, 0.3333, 0.1702], ["N", 0.3333, 0.6667, 0.1702], ["N", 0.3333, 0.1667, 0.1702], ["N", 0.5, 0.5, 0.1702], ["N", 0.6667, 0.8333, 0.1702], ["N", 0.5, 0.0, 0.1702], ["N", 0.6667, 0.3333, 0.1702], ["N", 0.8333, 0.6667, 0.1702], ["N", 0.8333, 0.1667, 0.1702], ["Ga", 0.0, 0.5, 0.2097], ["Ga", 0.1667, 0.8333, 0.2097], ["Ga", 0.0, 0.0, 0.2097], ["Ga", 0.1667, 0.3333, 0.2097], ["Ga", 0.3333, 0.6667, 0.2097], ["Ga", 0.3333, 0.1667, 0.2097], ["Ga", 0.5, 0.5, 0.2097], ["Ga", 0.6667, 0.8333, 0.2097], ["Ga", 0.5, 0.0, 0.2097], ["Ga", 0.6667, 0.3333, 0.2097], ["Ga", 0.8333, 0.6667, 0.2097], ["Ga", 0.8333, 0.1667, 0.2097], ["N", 0.1667, 0.6667, 0.2226], ["N", 0.3333, 1.0, 0.2226], ["N", 0.1667, 0.1667, 0.2226], ["N", 0.3333, 0.5, 0.2226], ["N", 0.5, 0.8333, 0.2226], ["N", 0.5, 0.3333, 0.2226], ["N", 0.6667, 0.6667, 0.2226], ["N", 0.8333, 1.0, 0.2226], ["N", 0.6667, 0.1667, 0.2226], ["N", 0.8333, 0.5, 0.2226], ["N", 0.0, 0.8333, 0.2226], ["N", 1.0, 0.3333, 0.2226], ["H", 0.3333, 1.0, 0.2432], ["H", 0.1667, 0.1667, 0.2432], ["H", 0.3333, 0.5, 0.2432], ["H", 0.5, 0.8333, 0.2432], ["H", 0.6667, 0.6667, 0.2432], ["H", 0.6667, 0.1667, 0.2432], ["H", 0.8333, 0.5, 0.2432], ["H", 0.0, 0.8333, 0.2432], ["H", 1.0, 0.3333, 0.2432], ["O", 0.7921, 0.1398, 0.961], ["O", 0.8589, 0.2416, 0.77], ["O", 0.3379, 0.7004, 0.6028], ["N", 0.6972, 0.7836, 0.7739], ["O", 0.3126, 0.8104, 0.7291], ["O", 0.1264, 0.7878, 0.6031], ["O", 0.1764, 0.5632, 0.9162], ["O", 0.487, 0.5571, 0.7208], ["Y", 0.69, 0.2256, 0.7449], ["Y", 0.1417, 0.5418, 0.8713], ["O", 0.9089, 0.1803, 0.664], ["La", 0.3064, 0.485, 0.8124], ["Y", 0.4977, 0.5966, 0.678], ["N", 0.9825, 0.6308, 0.8737], ["O", 0.2004, 0.3125, 0.5999], ["La", 0.4969, 0.3787, 0.7478], ["La", 0.734, 0.7059, 0.943], ["O", 0.9471, 0.7764, 0.6518], ["La", 0.187, 0.7556, 0.9335], ["O", 0.3982, 0.9373, 0.9129], ["O", 0.1185, 0.0362, 0.877], ["La", 0.5253, 0.3126, 0.9291], ["O", 0.5039, 0.5043, 0.6054], ["O", 0.6962, 0.5512, 0.9073], ["La", 0.4141, 0.9683, 0.6911], ["La", 0.7512, 0.7025, 0.6259], ["O", 0.1064, 0.0994, 0.6553], ["La", 0.9156, 0.9593, 0.6824], ["O", 0.4745, 0.1437, 0.7226], ["La", 0.1209, 0.7673, 0.8172], ["La", 0.0843, 0.245, 0.7543], ["O", 0.0936, 0.3084, 0.802], ["La", 0.739, 0.6357, 0.804], ["O", 0.5095, 0.4553, 0.796], ["O", 0.8314, 0.1705, 0.6047], ["La", 0.9092, 0.3578, 0.9392], ["O", 0.9276, 0.8388, 0.9713], ["La", 0.5478, 0.6139, 0.8811], ["La", 0.7954, 0.1578, 0.8705], ["O", 0.6383, 0.5131, 0.66], ["La", 0.1072, 0.3797, 0.6807], ["O", 0.6649, 0.3371, 0.6072], ["O", 0.3376, 0.5369, 0.8598], ["La", 0.9288, 0.8161, 0.8718], ["O", 0.3971, 0.4346, 0.9108], ["La", 0.3201, 0.518, 0.9451], ["La", 0.9221, 0.3807, 0.8102], ["La", 0.7916, 0.2824, 0.6416], ["O", 0.2637, 0.9051, 0.6571], ["O", 0.6935, 0.591, 0.8507], ["La", 0.4948, 0.7409, 0.7467], ["O", 0.9132, 0.5752, 0.7948], ["O", 0.0156, 0.5673, 0.9638], ["O", 0.9665, 0.0438, 0.7828], ["O", 0.5837, 0.9897, 0.7543], ["O", 0.7435, 0.2906, 0.9045], ["O", 0.5625, 0.2302, 0.7782], ["La", 0.9406, 0.87, 0.7534], ["O", 0.3609, 0.1716, 0.9601], ["O", 0.2733, 0.262, 0.8333], ["O", 0.3383, 0.4057, 0.6577], ["O", 0.4503, 0.2428, 0.8774], ["Y", 0.7643, 0.4558, 0.8748], ["La", 0.8187, 0.5699, 0.6917], ["O", 0.3368, 0.0046, 0.8241], ["La", 0.5817, 0.9428, 0.9377], ["O", 0.9567, 0.4893, 0.6727], ["O", 0.1397, 0.569, 0.8263], ["O", 0.9856, 0.9859, 0.6032], ["Y", 0.05, 0.1026, 0.8224], ["La", 0.1257, 0.6246, 0.7478], ["Y", 0.3095, 0.5098, 0.622], ["O", 0.6654, 0.8175, 0.9086], ["O", 0.2962, 0.6123, 0.7723], ["La", 0.1393, 0.6699, 0.6422], ["O", 0.0866, 0.4247, 0.6332], ["La", 0.3117, 0.9933, 0.8742], ["O", 0.7324, 0.2977, 0.8423], ["Y", 0.1402, 0.9594, 0.6293], ["O", 0.6565, 0.8267, 0.6033], ["O", 0.7229, 0.4286, 0.7302], ["Y", 0.0188, 0.18, 0.6244], ["La", 0.7391, 0.0028, 0.7894], ["O", 0.6469, 0.822, 0.9654], ["O", 0.9064, 0.7789, 0.7116], ["O", 0.28, 0.1941, 0.7584], ["La", 0.4643, 0.3118, 0.6334], ["O", 0.6755, 0.8042, 0.662], ["N", 0.1149, 0.7562, 0.8749], ["La", 0.232, 0.2793, 0.8791], ["O", 0.1307, 0.8305, 0.7703], ["O", 0.8365, 0.0521, 0.8341], ["La", 0.3562, 0.0173, 0.7617], ["O", 0.7036, 0.3564, 0.9611], ["O", 0.5867, 0.0956, 0.6576], ["La", 0.4804, 0.2533, 0.8229], ["O", 0.097, 0.4261, 0.7251], ["O", 0.1239, 0.3418, 0.962], ["O", 0.3234, 0.1277, 0.6046], ["N", 0.3602, 0.6813, 0.6607], ["O", 0.9638, 0.8519, 0.8273], ["N", 0.0207, 0.3072, 0.873], ["La", 0.5331, 0.8736, 0.635], ["O", 0.9712, 0.0577, 0.7252], ["O", 0.5315, 0.5137, 0.9622], ["N", 0.3556, 0.7547, 0.962]]}, "definitions": "The barrier for holes is the channel's valence edge less the insulator's, and that for electrons is the insulator's conduction edge less the channel's. By our own rule, the glass's valence edge passes over one filled level for every 20 anions, which in oxides usually puts it 0.2 to 0.7 eV under the highest, and with nitrogen can put it further. Its conduction edge passes over up to as many empty levels that are spread over fewer than ten atoms.", "run_times": ["r²SCAN and HSE06 on the channel's crystal (4 atoms): 11 s on 16 vCPUs (Intel Xeon).", "melt, quench and vibrations of the glass with PET-MAD, 6 runs (97 atoms): 1,640 to 1,784 s each on 4 vCPUs (AMD EPYC).", "r²SCAN relaxation of the glass in the DFT code, 6 runs (97 atoms): 188 to 955 s each on 16 vCPUs (AMD EPYC, Intel Xeon).", "levels of the glass in the DFT code, once with HSE06 and twice with dielectric-dependent PBE0, 6 runs (97 atoms): 416 to 800 s each on 16 vCPUs (AMD EPYC, Intel Xeon).", "melt and quench of the insulator on the channel with PET-MAD, 10 runs (274 atoms): 851 to 2,939 s each on 16 vCPUs (AMD EPYC, Intel Xeon).", "r²SCAN relaxation of the stack in the DFT code, 10 runs (364 atoms): 649 to 2,013 s each on 16 vCPUs (AMD EPYC, Intel Xeon)."]}